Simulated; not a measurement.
{"fragment": "BOC(CH3)(CHC(CH3)(O))", "formula": "BC5H7O2", "face": "Rh(100)", "about": "Part of a network of reactions for the thermal atomic layer deposition of Rh on itself. The slab was cut from the crystal at rev-vdW-DF2's lattice (a = 3.811 Å), and is 7.6 Å thick, with its lowest 60% of atoms held. In rev-vdW-DF2 its surface energy is 14% above that of the lowest face that was tried, (111). In rev-vdW-DF2's tests of this slab with Cl, CO and an adatom, a finer k-mesh than the energies' moved an energy of adsorption by up to 0.01 eV (0.6%), a wider cell (where the site was the same) by 0.007 eV (0.4%), and more held layers by 0.02 eV (1.1%), where the percentages are of those energies' mean size.", "method": "Plane-wave PAW DFT. rev-vdW-DF2 made the structures and vibrations, from starts that learned potentials proposed, and r²SCAN+rVV10, optB88-vdW and RPBE are single points on those structures. optB88-vdW is close kin to rev-vdW-DF2, so their agreement shows little, and RPBE has no dispersion, so it binds large fragments too weakly. A star marks what is adsorbed. Each fragment is alone in its cell on a clean face, where a film that grows is crowded and rough. Energies are electronic, with no zero-point energy unless they say so. The slab is Rh80, with its lowest 48 atoms held, in a cell of 1.16 nm² by 25 Å, with a dipole correction. Its k-mesh is 2×2 shifted for structures and 3×3 for energies, which are extrapolated from a Gaussian smearing of 0.2 eV. Each energy had a search for lower electronic states. rev-vdW-DF2's also tested for a magnet, and the other methods have spin only where it found one. Free molecules and solids were relaxed in rev-vdW-DF2 too, in cells and meshes of their own, and each method has one cutoff for them and the slab. Atoms count as bonded within 1.22 times the sum of their covalent radii plus 0.1 Å, and hollows of different stacking aren't told apart. Wavenumbers are with the slab held still, so by the reduced mass the stretch of a bond to one of its atoms is too low, by up to about half where that atom is much the lighter.", "search": "The learned potential PET-MAD relaxed 112 starts, which were made by docking it at random sites. It then tried 96 changes to the lowest. Another learned potential relaxed 144 more starts. DFT relaxed 5 of the proposed structures.", "known_errors": ["Against 9 binding energies of H, O and small molecules on Ru, Rh and Ir, derived from measurements, the mean absolute error was 0.33 eV (29% of the mean size) in rev-vdW-DF2, 0.49 (43%) in r²SCAN+rVV10, 0.33 (29%) in optB88-vdW and 0.29 (25%) in RPBE. In rev-vdW-DF2, all of them were too strong. RPBE's error is mostly that of NH₃ and two alkanes, which it binds too weakly or not at all. In rev-vdW-DF2, 7 differences between them of over 0.2 eV (0.61 on average) were 25% off, and 100% had the right sign. So rev-vdW-DF2 missed our pass mark (0.2 eV and 25%, with differences under 50% off and 85% right in sign). Trends between faces are barely tested. No measured case had a halogen, a precursor or a large ligand, or was on Mo or a compound.", "A random 75 early fragments were searched again, about three times as hard and from another seed. In rev-vdW-DF2 that found a state over 0.1 eV lower (3% of a mean formation energy) in 6 of them, by at most 0.8 eV. The larger ones among them had had about 50 to 65 starts on PET-MAD, where later ones have 112."], "first_starts_that_became_something_else_on_PET-MAD": {"cyclo[BOC(CH3)CHC(CH3)O]*": 2, "cyclo[BC(CH3)(O)CHC(CH3)O]*": 2, "BOC(CC(CH3)(O))(CH3)* + H*": 1, "cyclo[BC(CH3)(CHC(CH3)(O))O]*": 1}, "formation_energy_eV": {"reaction": "BH3(g) + 2 H2O(g) + 5 CH4(g) → BOC(CH3)(CHC(CH3)(O))* + 10 H2(g)", "rev-vdW-DF2": 1.19, "r²SCAN+rVV10": 1.41, "optB88-vdW": 1.26, "RPBE": 4.0, "range": "2.81 eV, 143% of their mean size (0.22 eV without RPBE)", "signs": "agree"}, "in_rev-vdW-DF2": {"bonded": "B to 4 Rh; C to 1 Rh (×2); C to 2 Rh; O to 1 Rh", "bonds_to_the_slab_Å": {"B1–Rh(s)": [2.17, 2.19, 2.21, 2.24], "C3–Rh(s)": [2.09], "C8–Rh(s)": [2.4, 2.41], "C10–Rh(s)": [2.18], "O15–Rh(s)": [2.04]}, "own_bonds_Å": {"B1–O2": 1.4, "O2–C3": 1.44, "C3–C4": 1.5, "C3–C8": 1.46, "C8–C10": 1.47, "C10–C11": 1.51, "C10–O15": 1.33}, "bader_charge_e": -0.27, "bader_charges_e": {"B1": 0.87, "O2": -1.26, "C3": 0.37, "C4": 0.03, "C8": -0.11, "C10": 0.59, "C11": 0.02, "O15": -1.01}, "work_function_eV": {"clean": 5.37, "with_it": 4.91}, "d_band_centre_of_the_bonded_atoms_when_clean_eV": -1.69, "largest_move_of_a_slab_atom_Å": 0.11, "wavenumbers_cm-1": "77 96 120 159 173 207 212 222 268 301 317 325 355 392 422 456 510 551 590 756 830 860 921 971 975 979 1031 1098 1149 1225 1249 1336 1340 1348 1403 1403 1415 1415 2904 2908 2956 2975 3015 3020 3029", "poses_and_their_eV_above_it_on_the_structures_mesh": [["B to 4 Rh; C to 1 Rh (×2); C to 2 Rh; O to 1 Rh", 0.0], ["B to 4 Rh; C to 1 Rh (×2); C to 2 Rh; O to 2 Rh", 0.0], ["B to 4 Rh; C to 1 Rh (×3); O to 2 Rh", 0.28], ["B to 4 Rh; C to 1 Rh (×2); O to 2 Rh", 0.32], ["B to 4 Rh; C to 1 Rh (×3); O to 1 Rh", 0.36]], "structure_Å": "B1 0.00 0.00 1.16; O2 -0.40 0.34 2.46; C3 -1.24 1.47 2.19; C4 -0.74 2.69 2.91; H5 -1.35 3.58 2.69; H6 0.31 2.88 2.65; H7 -0.79 2.50 4.00; C8 -2.66 1.16 2.06; H9 -2.91 0.13 2.31; C10 -3.79 2.10 2.12; C11 -5.00 1.69 2.94; H12 -5.16 0.60 2.93; H13 -4.84 2.02 3.98; H14 -5.90 2.20 2.56; O15 -3.61 3.41 1.99; Rh(s) 1.34 -1.31 0.08; Rh(s) 1.37 1.36 0.02; Rh(s) -1.33 -1.35 0.02; Rh(s) -1.31 1.41 0.10; Rh(s) -4.03 1.35 0.08; Rh(s) -4.01 4.06 0.09"}, "run_times": ["a search for a fragment's poses with the learned potential PET-MAD (95 atoms): 648 s on 16 vCPUs (Intel Xeon).", "relaxations with a learned potential, and not DFT (95 atoms): 27 s on one shared H100.", "rev-vdW-DF2 relaxation of a slab, 6 runs (80 to 95 atoms): 67 to 571 s each on 16 vCPUs (AMD EPYC, Intel Xeon).", "rev-vdW-DF2 single point on a slab, with a search for lower electronic states, 4 runs (80 to 95 atoms): 36 to 652 s each on 16 vCPUs (AMD EPYC, Intel Xeon).", "r²SCAN+rVV10 single point on a slab, with a search for lower electronic states, 2 runs (80 to 95 atoms): 157 to 344 s each on 16 vCPUs (AMD EPYC, Intel Xeon).", "optB88-vdW single point on a slab, with a search for lower electronic states, 2 runs (80 to 95 atoms): 129 to 191 s each on 16 vCPUs (Intel Xeon).", "RPBE single point on a slab, with a search for lower electronic states, 2 runs (80 to 95 atoms): 66 to 153 s each on 16 vCPUs (AMD EPYC, Intel Xeon).", "rev-vdW-DF2 force constants of an adsorbate by finite differences in the DFT code, 3 runs (95 atoms): 567 to 950 s each on 16 vCPUs (AMD EPYC)."]}